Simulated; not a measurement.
{"formula": "Mn8Ru", "space_group": "I4/mmm", "property": "Mössbauer parameters", "of": {"nucleus": "99Ru"}, "method": {"name": "r²SCAN", "program": "dft", "known_error": "In our tests its isomer shifts missed 11 measured ones by 0.06 mm/s on average, of a range of 1.9."}, "notes": ["The parameters are for atoms at rest. Velocities are for the γ ray of 89.4 keV. The coupling is eQVzz, for the excited level's tabulated quadrupole moment Q of +231 mb (Stone, IAEA, INDC(NDS)-0833, 2021).", "The hyperfine field rests on the calculated magnetic order, leaves out its orbital and dipolar parts, which can be as large, and isn't given as a value. In our tests on two oxides, with parallel spins, it was 0.9 and 2.9 times the measured one.", "The isomer shift is against Ru metal, from the density at the nucleus by a straight line that is fitted to the measured shifts of 11 sites. Four of those are complex ions, which we calculated in salts of our own choice. We haven't compared this nucleus's calculated couplings with measured ones.", "The gradients are those of the magnetic state, whose order, uneven filling of the orbitals or slight distortion can give a site a gradient or an asymmetry that the structure's symmetry forbids.", "The remaining notes are on the crystal's structure and ground state.", "r²SCAN can give a metal moments that are too large, or that the real one lacks, and can choose the wrong order.", "r²SCAN's large moments on Mn made several metals' volumes over 5% too large in our tests."], "values": {"sites": {"Ru": {"isomer_shift_mm_per_s": -0.08, "quadrupole_coupling_mm_per_s": -0.26, "Vzz_1e21_V_per_m2": -3.4, "asymmetry": 0, "Vzz_axis": "along c", "contact_hyperfine_field_T": null}}}, "structure": {"cell": {"a": 8.001, "c": 3.906}, "sites": [["Mn", "8h", 0.3348, 0.3348, 0], ["Mn", "8i", 0.33, 0, 0], ["Ru", "2a", 0, 0, 0]], "relaxed_in": "r²SCAN", "starting_structure": "a calculated one from the Alexandria database"}, "ground_state": {"method": "r²SCAN", "program": "dft", "energy_above_hull_meV_per_atom": 7, "magnetic_order": "ferrimagnetic"}, "notes_on_the_results": {"notes": ["At Ru the calculation gives a contact hyperfine field of size 21.9 T.", "By Löwdin's projections, Ru's d orbitals hold 7.63 electrons, and dxy + dx²−y² − (dxz + dyz)/2 − dz² is +0.01, with z along the axis of Vzz. These counts move charge from anions to cations, so they compare only between sites with like neighbours, and to about 0.03 electron. A positive imbalance makes Vzz more positive, but uneven p orbitals, which aren't counted, often outweigh it.", "The remaining notes are on the crystal's structure and ground state.", "Its opposed Mn moments are equal, as in an antiferromagnet, and it counts as ferrimagnetic only because no symmetry relates their sites."]}, "run_times": {"this_property": ["r²SCAN single point with electric field gradients, 2 runs (9 atoms, spin-polarised): 39 s (1,536 k-points) and 71 s (3,000 k-points) on 16 vCPUs (AMD EPYC).", "r²SCAN single point (9 atoms, 648 k-points, spin-polarised): 74 s on 4 vCPUs (AMD EPYC).", "Together these used 34 vCPU-minutes."]}}